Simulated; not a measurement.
{"material": "amorphous Ba₀.₇B₀.₃O₁.₁₅ on Si", "family": "amorphous insulators on silicon, germanium and other cubic channels", "design": {"channel": "Si", "host": "Ba", "guest": "B", "share": 0.3, "nitrogen": 0}, "what": "one periodic stack of amorphous Ba₀.₇B₀.₃O₁.₁₅ and Si(001), with two interfaces", "formula": "Ba37B16O77Si88", "method": "A stack is periodic, with two abrupt interfaces on Si(001), and has no native oxide, interlayer, hydrogen or fixed charge. The insulator has just enough extra anions to take the electrons of the faces' cut bonds. The insulator was melted and quenched between the faces by the learned potential PET-MAD, with every mass set to 25 u, under restraints that keep the channel whole, its back bonds free of anions, the anions apart and the film unpolarised. Then r²SCAN relaxed it for up to about eight steps at one k-point, with the channel's inner planes held, and lined up the two sides by the potentials at their atoms. The insulator's edges are medians over 6 cells of the glass alone, which PET-MAD quenched and r²SCAN relaxed. They are from PBE0 with 1/ε∞ of exact exchange, in one snapshot of PET-MAD's zero-point and 300 K vibrations. The channel's edges are HSE06's at r²SCAN's lattice, with the valence edge raised as spin–orbit coupling raises r²SCAN's. The code is our DFT code, but for the channel's lattice and spin–orbit shift and the glass's ε∞, which are VASP's.", "check_against_measurements": {"summary": "This method failed its check, against internal photoemission from one group on 12 channels and photoemission from seven groups on silicon. Between channels, a change in the insulator's conduction edge over the channel's valence edge was 0.68 eV off (root mean square), where 0.5 was allowed and predicting no change gives 0.70. A change of insulator was 0.69 eV off for electrons, against 0.64, and 0.87 for holes, against 0.92. Without silica, both were about twice as far off as predicting no change. Against internal photoemission, the conduction edges of insulators other than silica lay 0.5 eV too low on silicon, on average, and 0.5 eV too high on germanium. Barriers for holes were 0.7 eV too high on average, and Al₂O₃'s and HfO₂'s on silicon 0.9 to 2.3 eV too high. Nine of the alloy channels weren't compared, SiGe among them. The channel's gap, which the barrier for electrons subtracts, is unchecked, as are the density, the permittivity and the bonds.", "properties": {}}, "caveats": ["The potential feels no long-range field, and it sets where the ions near the interface end up, and so the interface's dipole. Melting eight pairs again in r²SCAN moved their mean barriers by up to 0.7 eV, and the standard errors leave that out.", "A stack has a gap if r²SCAN gives it over 0.3 eV at its one k-point. The others are averaged in, and the mean is unsound if they are the majority.", "By our own rule, a cell is partly crystallised if its cations' strongest Bragg peak is over half a perfect crystal's. Glassy ones have 0.15 to 0.4 of it, and some lie between.", "The hybrid's gaps of these glasses can miss those of real films by about 2 eV either way. Silica's is 9.9 eV against a measured 8.9 (Afanas'ev and Stesmans, 2000)."], "this_stack": {"electron_barrier_ev": 1.461, "hole_barrier_ev": 2.492, "r2scan_gap_at_one_k_point_ev": 0.059}, "mean_of_all_stacks": {"electron_barrier_ev": 1.39, "hole_barrier_ev": 2.564, "percent_with_a_gap": 90.0}, "partly_crystallised": false, "strongest_bragg_peak_of_the_cations": 0.189, "mean_atom_of_the_channel_faces": {"bonds_to_insulator_anions": 1.938, "bonds_to_insulator_cations": 0.0, "bonds_along_the_face": 0.125, "share_with_under_four_bonds": 0.0}, "largest_force_left_ev_angstrom": 0.264, "quench_ps": 13.8, "structure_from_learned_potential": {"lattice_angstrom": [[10.88, 0.0, 0.0], [0.0, 10.88, 0.0], [0.0, 0.0, 36.345]], "sites_fractional": [["Si", 0.0191, 0.0213, 0.3726], ["Si", 0.2265, 0.2318, 0.3726], ["Si", 0.9596, 0.4674, 0.3737], ["Si", 0.2696, 0.7713, 0.3746], ["Si", 0.4818, 0.9803, 0.3749], ["Si", 0.7955, 0.3065, 0.3731], ["Si", 0.515, 0.528, 0.3753], ["Si", 0.7351, 0.7317, 0.3767], ["Si", 0.1194, 0.3777, 0.3369], ["Si", 0.3745, 0.124, 0.3369], ["Si", 0.1276, 0.8776, 0.3363], ["Si", 0.375, 0.6297, 0.3359], ["Si", 0.6258, 0.3819, 0.3382], ["Si", 0.8752, 0.1351, 0.3374], ["Si", 0.6287, 0.8758, 0.3379], ["Si", 0.874, 0.6255, 0.3371], ["Si", 0.0008, 0.2518, 0.2985], ["Si", 0.2515, 0.001, 0.2986], ["Si", 0.001, 0.7502, 0.3001], ["Si", 0.2493, 0.5011, 0.3001], ["Si", 0.5025, 0.2515, 0.3008], ["Si", 0.7513, 0.0038, 0.3006], ["Si", 0.5029, 0.753, 0.2992], ["Si", 0.7492, 0.5024, 0.299], ["Si", 0.125, 0.125, 0.2619], ["Si", 0.375, 0.375, 0.2619], ["Si", 0.125, 0.625, 0.2619], ["Si", 0.375, 0.875, 0.2619], ["Si", 0.625, 0.125, 0.2619], ["Si", 0.875, 0.375, 0.2619], ["Si", 0.625, 0.625, 0.2619], ["Si", 0.875, 0.875, 0.2619], ["Si", 0.0, 0.0, 0.2245], ["Si", 0.25, 0.25, 0.2245], ["Si", 0.0, 0.5, 0.2245], ["Si", 0.25, 0.75, 0.2245], ["Si", 0.5, 0.0, 0.2245], ["Si", 0.75, 0.25, 0.2245], ["Si", 0.5, 0.5, 0.2245], ["Si", 0.75, 0.75, 0.2245], ["Si", 0.125, 0.375, 0.1871], ["Si", 0.375, 0.125, 0.1871], ["Si", 0.125, 0.875, 0.1871], ["Si", 0.375, 0.625, 0.1871], ["Si", 0.625, 0.375, 0.1871], ["Si", 0.875, 0.125, 0.1871], ["Si", 0.625, 0.875, 0.1871], ["Si", 0.875, 0.625, 0.1871], ["Si", 0.0, 0.25, 0.1497], ["Si", 0.25, 0.0, 0.1497], ["Si", 0.0, 0.75, 0.1497], ["Si", 0.25, 0.5, 0.1497], ["Si", 0.5, 0.25, 0.1497], ["Si", 0.75, 0.0, 0.1497], ["Si", 0.5, 0.75, 0.1497], ["Si", 0.75, 0.5, 0.1497], ["Si", 0.125, 0.125, 0.1123], ["Si", 0.375, 0.375, 0.1123], ["Si", 0.125, 0.625, 0.1123], ["Si", 0.375, 0.875, 0.1123], ["Si", 0.625, 0.125, 0.1123], ["Si", 0.875, 0.375, 0.1123], ["Si", 0.625, 0.625, 0.1123], ["Si", 0.875, 0.875, 0.1123], ["Si", 0.9984, 0.0006, 0.0731], ["Si", 0.2529, 0.2496, 0.0747], ["Si", 0.9941, 0.5046, 0.0743], ["Si", 0.2524, 0.7511, 0.0732], ["Si", 0.4986, 0.0002, 0.0743], ["Si", 0.7492, 0.2538, 0.0729], ["Si", 0.5023, 0.497, 0.0741], ["Si", 0.7534, 0.7503, 0.0735], ["Si", 0.1249, 0.3781, 0.0394], ["Si", 0.3781, 0.1267, 0.0355], ["Si", 0.1263, 0.8773, 0.035], ["Si", 0.3815, 0.6228, 0.0358], ["Si", 0.6304, 0.3837, 0.0337], ["Si", 0.8771, 0.1312, 0.0341], ["Si", 0.6297, 0.8819, 0.0363], ["Si", 0.8717, 0.6245, 0.0335], ["Si", 0.0255, 0.243, 0.9988], ["Si", 0.2292, 0.0243, 0.998], ["Si", 0.0236, 0.7351, 0.9966], ["Si", 0.2278, 0.5157, 0.0009], ["Si", 0.5162, 0.2386, 0.9966], ["Si", 0.7318, 0.0272, 0.9968], ["Si", 0.5257, 0.7362, 0.9998], ["Si", 0.7306, 0.5187, 0.9836], ["B", 0.6569, 0.1637, 0.7823], ["O", 0.963, 0.9634, 0.4088], ["Ba", 0.7931, 0.2699, 0.9286], ["O", 0.4646, 0.7827, 0.9619], ["B", 0.1304, 0.2799, 0.7638], ["O", 0.6899, 0.4834, 0.6897], ["O", 0.508, 0.5519, 0.7861], ["O", 0.0123, 0.5405, 0.5035], ["O", 0.7327, 0.0824, 0.7637], ["O", 0.9568, 0.1263, 0.4868], ["O", 0.5866, 0.5056, 0.5034], ["Ba", 0.5338, 0.3566, 0.6402], ["O", 0.0806, 0.9489, 0.4938], ["Ba", 0.8999, 0.3317, 0.6111], ["O", 0.5612, 0.7274, 0.8832], ["O", 0.9889, 0.509, 0.4153], ["O", 0.6889, 0.3977, 0.5893], ["Ba", 0.3104, 0.7015, 0.8056], ["Ba", 0.2394, 0.4946, 0.4432], ["Ba", 0.5781, 0.9528, 0.6064], ["O", 0.8676, 0.3831, 0.8658], ["Ba", 0.1566, 0.5231, 0.7017], ["O", 0.6978, 0.1879, 0.6625], ["O", 0.8896, 0.6761, 0.5414], ["Ba", 0.3199, 0.068, 0.8215], ["Ba", 0.6206, 0.4254, 0.8366], ["B", 0.594, 0.6457, 0.788], ["O", 0.0015, 0.7789, 0.9542], ["O", 0.2164, 0.3099, 0.7374], ["O", 0.8175, 0.9123, 0.6069], ["O", 0.9037, 0.5028, 0.6709], ["O", 0.1813, 0.5416, 0.8621], ["O", 0.43, 0.1549, 0.5992], ["O", 0.4526, 0.2516, 0.9563], ["O", 0.5504, 0.1171, 0.7999], ["O", 0.6134, 0.9919, 0.6775], ["O", 0.842, 0.5515, 0.9548], ["O", 0.1261, 0.1233, 0.3817], ["O", 0.4905, 0.7304, 0.607], ["B", 0.4604, 0.4919, 0.4979], ["O", 0.5078, 0.1762, 0.6965], ["O", 0.7863, 0.2498, 0.4998], ["O", 0.2931, 0.8547, 0.6993], ["Ba", 0.6872, 0.8661, 0.8277], ["Ba", 0.9834, 0.1958, 0.8351], ["O", 0.0239, 0.5274, 0.5701], ["O", 0.91, 0.7753, 0.8634], ["O", 0.2724, 0.9941, 0.9559], ["O", 0.9991, 0.2996, 0.9578], ["Ba", 0.4613, 0.3706, 0.738], ["O", 0.1767, 0.1479, 0.495], ["O", 0.6242, 0.6306, 0.383], ["B", 0.4439, 0.7623, 0.8778], ["O", 0.2131, 0.195, 0.5959], ["O", 0.638, 0.03, 0.5418], ["O", 0.3828, 0.494, 0.6839], ["O", 0.658, 0.4213, 0.9559], ["Ba", 0.0396, 0.946, 0.7627], ["O", 0.2537, 0.4583, 0.9602], ["Ba", 0.8596, 0.0013, 0.6668], ["Ba", 0.9707, 0.7235, 0.6169], ["O", 0.0861, 0.8147, 0.8245], ["Ba", 0.3871, 0.161, 0.4599], ["B", 0.8951, 0.2057, 0.5127], ["B", 0.1817, 0.8226, 0.6773], ["B", 0.0766, 0.0732, 0.4913], ["O", 0.9857, 0.1999, 0.6704], ["O", 0.089, 0.9062, 0.6803], ["O", 0.151, 0.8184, 0.5774], ["Ba", 0.2355, 0.2361, 0.9279], ["Ba", 0.0058, 0.7662, 0.4478], ["O", 0.5358, 0.0341, 0.4123], ["Ba", 0.8753, 0.9287, 0.5418], ["Ba", 0.6712, 0.6158, 0.572], ["O", 0.7647, 0.282, 0.4155], ["O", 0.2123, 0.716, 0.4115], ["O", 0.2784, 0.2857, 0.4099], ["Ba", 0.2564, 0.9854, 0.5506], ["O", 0.171, 0.1024, 0.8723], ["O", 0.389, 0.4625, 0.8717], ["O", 0.7469, 0.6352, 0.6452], ["Ba", 0.4649, 0.5334, 0.9375], ["B", 0.9765, 0.5826, 0.5381], ["O", 0.6365, 0.643, 0.9824], ["O", 0.2944, 0.9063, 0.7637], ["Ba", 0.5211, 0.9716, 0.7407], ["B", 0.5935, 0.9644, 0.5125], ["Ba", 0.1967, 0.1414, 0.6695], ["O", 0.4073, 0.8771, 0.8657], ["O", 0.6289, 0.1374, 0.9864], ["B", 0.7815, 0.5426, 0.6691], ["O", 0.1271, 0.6242, 0.9898], ["O", 0.0406, 0.362, 0.776], ["B", 0.6059, 0.1204, 0.6789], ["O", 0.4532, 0.5024, 0.4136], ["O", 0.6772, 0.8966, 0.4916], ["Ba", 0.5828, 0.2735, 0.5422], ["O", 0.1277, 0.1349, 0.9886], ["Ba", 0.7666, 0.0576, 0.4406], ["O", 0.3389, 0.6783, 0.8818], ["O", 0.6756, 0.2898, 0.781], ["Ba", 0.78, 0.7637, 0.928], ["O", 0.3805, 0.8705, 0.3859], ["O", 0.3585, 0.3573, 0.5841], ["O", 0.9464, 0.2226, 0.546], ["Ba", 0.1602, 0.8772, 0.9015], ["Ba", 0.2838, 0.6449, 0.5913], ["Ba", 0.5222, 0.6777, 0.6746], ["B", 0.9718, 0.8481, 0.8382], ["Ba", 0.5173, 0.7544, 0.4591], ["O", 0.4702, 0.9659, 0.5025], ["Ba", 0.0437, 0.5236, 0.9265], ["O", 0.7561, 0.98, 0.955], ["O", 0.1937, 0.7244, 0.7435], ["Ba", 0.8365, 0.3109, 0.7182], ["Ba", 0.9556, 0.5498, 0.8246], ["Ba", 0.8032, 0.4541, 0.4672], ["Ba", 0.4968, 0.9909, 0.9386], ["B", 0.3016, 0.5501, 0.8717], ["O", 0.1828, 0.7174, 0.658], ["O", 0.3856, 0.5945, 0.4953], ["O", 0.7075, 0.6278, 0.8047], ["O", 0.7782, 0.7722, 0.4168], ["B", 0.2619, 0.8263, 0.736], ["O", 0.4072, 0.3747, 0.494], ["O", 0.1299, 0.1591, 0.7788], ["O", 0.9159, 0.9532, 0.8241], ["B", 0.3335, 0.2364, 0.5936], ["O", 0.5582, 0.7626, 0.7765], ["Ba", 0.1604, 0.3521, 0.538]]}, "structure_after_r2scan": {"lattice_angstrom": [[10.88, 0.0, 0.0], [0.0, 10.88, 0.0], [0.0, 0.0, 36.345]], "sites_fractional": [["Si", 0.0201, 0.0194, 0.3742], ["Si", 0.2266, 0.2307, 0.3738], ["Si", 0.9553, 0.4635, 0.3755], ["Si", 0.2706, 0.7667, 0.3763], ["Si", 0.4784, 0.9788, 0.3756], ["Si", 0.7962, 0.3009, 0.3751], ["Si", 0.5119, 0.5273, 0.3777], ["Si", 0.7296, 0.7328, 0.3769], ["Si", 0.1179, 0.3785, 0.3383], ["Si", 0.3738, 0.1237, 0.3373], ["Si", 0.1267, 0.8737, 0.3371], ["Si", 0.3742, 0.6271, 0.3361], ["Si", 0.6247, 0.3781, 0.3401], ["Si", 0.8745, 0.1327, 0.3378], ["Si", 0.6253, 0.8765, 0.3378], ["Si", 0.8723, 0.6236, 0.3383], ["Si", 0.0009, 0.251, 0.2994], ["Si", 0.2505, 0.9993, 0.2996], ["Si", 0.9992, 0.748, 0.3008], ["Si", 0.2479, 0.4993, 0.3006], ["Si", 0.502, 0.251, 0.3014], ["Si", 0.751, 0.0026, 0.3008], ["Si", 0.5014, 0.7515, 0.2997], ["Si", 0.7471, 0.5002, 0.3003], ["Si", 0.125, 0.125, 0.2619], ["Si", 0.375, 0.375, 0.2619], ["Si", 0.125, 0.625, 0.2619], ["Si", 0.375, 0.875, 0.2619], ["Si", 0.625, 0.125, 0.2619], ["Si", 0.875, 0.375, 0.2619], ["Si", 0.625, 0.625, 0.2619], ["Si", 0.875, 0.875, 0.2619], ["Si", 0.0, 0.0, 0.2245], ["Si", 0.25, 0.25, 0.2245], ["Si", 0.0, 0.5, 0.2245], ["Si", 0.25, 0.75, 0.2245], ["Si", 0.5, 0.0, 0.2245], ["Si", 0.75, 0.25, 0.2245], ["Si", 0.5, 0.5, 0.2245], ["Si", 0.75, 0.75, 0.2245], ["Si", 0.125, 0.375, 0.1871], ["Si", 0.375, 0.125, 0.1871], ["Si", 0.125, 0.875, 0.1871], ["Si", 0.375, 0.625, 0.1871], ["Si", 0.625, 0.375, 0.1871], ["Si", 0.875, 0.125, 0.1871], ["Si", 0.625, 0.875, 0.1871], ["Si", 0.875, 0.625, 0.1871], ["Si", 0.0, 0.25, 0.1497], ["Si", 0.25, 0.0, 0.1497], ["Si", 0.0, 0.75, 0.1497], ["Si", 0.25, 0.5, 0.1497], ["Si", 0.5, 0.25, 0.1497], ["Si", 0.75, 0.0, 0.1497], ["Si", 0.5, 0.75, 0.1497], ["Si", 0.75, 0.5, 0.1497], ["Si", 0.125, 0.125, 0.1123], ["Si", 0.375, 0.375, 0.1123], ["Si", 0.125, 0.625, 0.1123], ["Si", 0.375, 0.875, 0.1123], ["Si", 0.625, 0.125, 0.1123], ["Si", 0.875, 0.375, 0.1123], ["Si", 0.625, 0.625, 0.1123], ["Si", 0.875, 0.875, 0.1123], ["Si", 0.9981, 0.0013, 0.0734], ["Si", 0.2533, 0.2484, 0.0754], ["Si", 0.9945, 0.5041, 0.0751], ["Si", 0.2517, 0.7511, 0.0738], ["Si", 0.4993, 0.9996, 0.075], ["Si", 0.7495, 0.2515, 0.0732], ["Si", 0.5021, 0.4969, 0.0745], ["Si", 0.7541, 0.749, 0.0745], ["Si", 0.1252, 0.3771, 0.041], ["Si", 0.3765, 0.1235, 0.0369], ["Si", 0.1258, 0.8777, 0.0361], ["Si", 0.3799, 0.623, 0.0369], ["Si", 0.626, 0.3776, 0.0348], ["Si", 0.8766, 0.1301, 0.0339], ["Si", 0.631, 0.88, 0.0382], ["Si", 0.8701, 0.6222, 0.0352], ["Si", 0.0291, 0.2432, 0.0001], ["Si", 0.2299, 0.0231, 0.9991], ["Si", 0.0204, 0.7334, 0.9999], ["Si", 0.2259, 0.5153, 0.0027], ["Si", 0.5117, 0.233, 0.9979], ["Si", 0.7292, 0.0229, 0.9975], ["Si", 0.5262, 0.7362, 0.0023], ["Si", 0.7282, 0.5115, 0.9882], ["B", 0.6517, 0.1287, 0.7907], ["O", 0.9671, 0.9618, 0.411], ["Ba", 0.7951, 0.2694, 0.9326], ["O", 0.4718, 0.7847, 0.9638], ["B", 0.1145, 0.2465, 0.7691], ["O", 0.6919, 0.4379, 0.693], ["O", 0.5017, 0.5209, 0.7899], ["O", 0.0201, 0.4824, 0.5058], ["O", 0.7233, 0.0295, 0.7796], ["O", 0.9352, 0.0766, 0.4913], ["O", 0.5775, 0.4655, 0.5094], ["Ba", 0.529, 0.3079, 0.6441], ["O", 0.0638, 0.9033, 0.4965], ["Ba", 0.894, 0.2849, 0.6134], ["O", 0.548, 0.7163, 0.8855], ["O", 0.9832, 0.504, 0.4177], ["O", 0.6822, 0.3524, 0.5937], ["Ba", 0.2991, 0.6719, 0.8057], ["Ba", 0.2303, 0.4805, 0.4463], ["Ba", 0.5672, 0.9078, 0.6092], ["O", 0.847, 0.3564, 0.8674], ["Ba", 0.1591, 0.4745, 0.7039], ["O", 0.7066, 0.1363, 0.66], ["O", 0.8868, 0.6203, 0.5397], ["Ba", 0.2923, 0.0699, 0.817], ["Ba", 0.6177, 0.4004, 0.8414], ["B", 0.5851, 0.6168, 0.7908], ["O", 0.9935, 0.7758, 0.9576], ["O", 0.2284, 0.2788, 0.7561], ["O", 0.806, 0.8536, 0.6036], ["O", 0.9064, 0.4513, 0.6753], ["O", 0.18, 0.5028, 0.8639], ["O", 0.4116, 0.1093, 0.6128], ["O", 0.4456, 0.2468, 0.9579], ["O", 0.5273, 0.1078, 0.8], ["O", 0.6215, 0.9474, 0.682], ["O", 0.8411, 0.5407, 0.9593], ["O", 0.1266, 0.1216, 0.3826], ["O", 0.4943, 0.6782, 0.6105], ["B", 0.4516, 0.4571, 0.5027], ["O", 0.5434, 0.1418, 0.7042], ["O", 0.7755, 0.2168, 0.5022], ["O", 0.2859, 0.8157, 0.6988], ["Ba", 0.6796, 0.8353, 0.8304], ["Ba", 0.9282, 0.1621, 0.8304], ["O", 0.0194, 0.4794, 0.5725], ["O", 0.9135, 0.7263, 0.8702], ["O", 0.2714, 0.9885, 0.9572], ["O", 0.0041, 0.3033, 0.9595], ["Ba", 0.4665, 0.3298, 0.7446], ["O", 0.1561, 0.1038, 0.4956], ["O", 0.6202, 0.6312, 0.3849], ["B", 0.4286, 0.7436, 0.8791], ["O", 0.2018, 0.147, 0.5965], ["O", 0.607, 0.9889, 0.5444], ["O", 0.3846, 0.4415, 0.6907], ["O", 0.6529, 0.4171, 0.9596], ["Ba", 0.0199, 0.8984, 0.7655], ["O", 0.2521, 0.4603, 0.9617], ["Ba", 0.8609, 0.9453, 0.6619], ["Ba", 0.9836, 0.676, 0.6152], ["O", 0.0659, 0.7565, 0.8227], ["Ba", 0.3669, 0.1334, 0.4593], ["B", 0.8806, 0.1657, 0.5156], ["B", 0.1822, 0.7679, 0.6758], ["B", 0.0568, 0.0277, 0.4933], ["O", 0.9891, 0.146, 0.6743], ["O", 0.0842, 0.8472, 0.6753], ["O", 0.164, 0.7662, 0.579], ["Ba", 0.232, 0.2432, 0.9251], ["Ba", 0.0011, 0.752, 0.4417], ["O", 0.5292, 0.0344, 0.4134], ["Ba", 0.8473, 0.8734, 0.5371], ["Ba", 0.6774, 0.5724, 0.5764], ["O", 0.7689, 0.2697, 0.4176], ["O", 0.2194, 0.7078, 0.4137], ["O", 0.2764, 0.2807, 0.4122], ["Ba", 0.244, 0.9408, 0.5488], ["O", 0.1622, 0.0895, 0.8727], ["O", 0.3871, 0.4324, 0.8776], ["O", 0.7557, 0.5934, 0.6502], ["Ba", 0.4645, 0.5301, 0.9399], ["B", 0.9769, 0.5291, 0.5389], ["O", 0.635, 0.6376, 0.9869], ["O", 0.2776, 0.8796, 0.7624], ["Ba", 0.5132, 0.9402, 0.7437], ["B", 0.5676, 0.9305, 0.5128], ["Ba", 0.1943, 0.0728, 0.6656], ["O", 0.3852, 0.8578, 0.8692], ["O", 0.6237, 0.131, 0.9877], ["B", 0.7857, 0.4968, 0.6728], ["O", 0.1252, 0.6241, 0.9923], ["O", 0.0207, 0.3303, 0.776], ["B", 0.6229, 0.0763, 0.6817], ["O", 0.4505, 0.5061, 0.4167], ["O", 0.6536, 0.8673, 0.4916], ["Ba", 0.5744, 0.2365, 0.5438], ["O", 0.1317, 0.1361, 0.9896], ["Ba", 0.7568, 0.0363, 0.4392], ["O", 0.3315, 0.6501, 0.8811], ["O", 0.6999, 0.2461, 0.7924], ["Ba", 0.7737, 0.7534, 0.9317], ["O", 0.3785, 0.8685, 0.3873], ["O", 0.3542, 0.3057, 0.5871], ["O", 0.934, 0.184, 0.5486], ["Ba", 0.15, 0.8829, 0.9033], ["Ba", 0.2994, 0.592, 0.5829], ["Ba", 0.5232, 0.6285, 0.6772], ["B", 0.9648, 0.7971, 0.8426], ["Ba", 0.4969, 0.7245, 0.4583], ["O", 0.4452, 0.9329, 0.5019], ["Ba", 0.0416, 0.5341, 0.9277], ["O", 0.7534, 0.9757, 0.9555], ["O", 0.1805, 0.694, 0.7438], ["Ba", 0.8379, 0.2639, 0.7187], ["Ba", 0.9533, 0.5118, 0.8249], ["Ba", 0.803, 0.4279, 0.4718], ["Ba", 0.4907, 0.9862, 0.9358], ["B", 0.2989, 0.5184, 0.8737], ["O", 0.1922, 0.6585, 0.6595], ["O", 0.3791, 0.5629, 0.5023], ["O", 0.7002, 0.603, 0.8071], ["O", 0.7734, 0.7796, 0.4165], ["B", 0.2494, 0.7949, 0.7353], ["O", 0.3944, 0.3424, 0.4974], ["O", 0.0889, 0.1208, 0.7779], ["O", 0.9131, 0.9092, 0.8329], ["B", 0.323, 0.1884, 0.5985], ["O", 0.5453, 0.7331, 0.78], ["Ba", 0.1541, 0.3019, 0.5389]]}, "definitions": "The barrier for holes is the channel's valence edge less the insulator's, and that for electrons is the insulator's conduction edge less the channel's. By our own rule, the glass's valence edge passes over one filled level for every 20 anions, which in oxides usually puts it 0.2 to 0.7 eV under the highest, and with nitrogen can put it further. Its conduction edge passes over up to as many empty levels that are spread over fewer than ten atoms.", "run_times": ["r²SCAN and HSE06 on the channel's crystal in our DFT code (8 atoms): 26 s on 16 vCPUs (Intel Xeon).", "melt, quench and vibrations of the glass with PET-MAD, 6 runs (101 atoms): 914 to 1,956 s each on 4 vCPUs (AMD EPYC, Intel Xeon).", "r²SCAN relaxation of the glass in our DFT code, 6 runs (101 atoms): 551 to 1,514 s each on 16 vCPUs (Intel Xeon).", "levels of the glass in our DFT code, once with HSE06 and twice with dielectric-dependent PBE0, 6 runs (101 atoms): 337 to 526 s each on 16 vCPUs (Intel Xeon).", "melt and quench of the insulator on the channel with PET-MAD, 10 runs (218 atoms): 871 to 1,357 s each on 16 vCPUs (AMD EPYC).", "r²SCAN relaxation of the stack in our DFT code, 10 runs (218 atoms): 170 to 433 s each on 16 vCPUs (AMD EPYC, Intel Xeon)."]}